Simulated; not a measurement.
{"material": "BiAl₀.₇₅Ga₀.₂₅O₃/LaGaO₃ on BiAl₀.₇₅Ga₀.₂₅O₃(001)", "family": "junctions of perovskite oxides", "design": {"substrate": "BiAl0.75Ga0.25O3", "face": "001", "first": "BiAl0.75Ga0.25O3", "second": "LaGaO3"}, "junction": "BiAl₀.₇₅Ga₀.₂₅O₃/LaGaO₃ on BiAl₀.₇₅Ga₀.₂₅O₃(001)", "structure": "perovskite", "substrate": "BiAl₀.₇₅Ga₀.₂₅O₃", "face": "(001)", "method": {"program": "dft", "version": "0.2.0 for most permittivities and relaxations of superlattices", "settings": "PAW at 520 eV. Each layer is relaxed in r²SCAN as a strained bulk crystal. Its band edges are those of a dielectric-dependent hybrid, which is PBE0 with its share of exact exchange set once to the inverse of the layer's electronic permittivity in r²SCAN. r²SCAN adds the shifts from a finer k-mesh and from spin–orbit coupling. The potentials at the atoms of an r²SCAN superlattice line up the two layers, whose middles are held while the interfaces relax, and the barriers are the mean of its two interfaces'."}, "check_against_measurements": {"summary": "The barrier for holes was compared with five measured junctions (Schafranek et al., 2011; Treske et al., 2015; Baniecki et al., 2017; Kim et al., 2019; Hoffmann et al., 2026), which are too few for a verdict. Two of the five are photoemission values that their authors think 0.3 and 0.4 eV too small, and two more junctions were left out since laboratories disagree. Its mean error was 0.58 eV in a value, more than the measured values' mean size of 0.34 eV, and 0.43 eV in a change between two junctions, which beats predicting no change (0.73 eV) only through one of the five. Two barriers calculated as 1.1 eV were measured as 0.16 and 0.30 eV, and one calculated as −0.54 eV as 0.15 eV. HSE06, which hadn't been chosen beforehand, did better on the same five, with 0.37 eV in a value and 0.16 eV in a change. The barrier for electrons did worse than predicting no change, with a mean error of 1.2 eV on six junctions, whose values were derived from valence offsets and gaps, or from tunnelling fits that their authors call underestimates (Kim et al., 2017 and 2019; Cho et al., 2021). Alloys and the gaps are unchecked.", "properties": {"barrier for holes": {"bar": "missed, with too few cases, an error in a change of 0.43 eV, against a bar of 0.35 and 0.73 for predicting no change, and an error in a value of 0.58 eV, against a bar of 0.17", "least_change_taken_as_resolved": "0.75 eV"}}, "failed": {"barrier for electrons": "an error in a change of 0.83 eV, against a bar of 0.13 and 0.27 for predicting no change"}}, "warnings": "An alloy is one small ordered cell, the interfaces are undoped, and the atoms don't vibrate. Whether a layer could be grown, or would relax its strain, separate or take another structure, is untested. Each bulk layer keeps a centre of inversion, so a ferroelectric is calculated unpolarised. The superlattice's free planes can polarise. In five junctions with a titanate, barring their moves in the plane changed the r²SCAN line-up by up to 0.05 eV. Relaxed in the DFT code's r²SCAN, eleven alloys' lattice constants lay from 0.1% below to 0.8% above the interpolated ones, so an alloy's strains can be out by that much. Two B cations in equal amounts are in rock-salt order, whose gap may be far from a random alloy's. The layers share an AO plane at one interface and a BO₂ plane at the other, and the barriers are the mean of the two. Those planes leave no charge even where the cations' valences differ, so any electron gas is left out.", "definitions": "The barrier for electrons is the second layer's conduction edge less the first's, and that for holes is the first's valence edge less the second's. Of the four methods, the last is the result, and the only one that the check against measurements speaks of. The substrate only sets the lattice in the plane. Strain is positive under tension, against a lattice that in an alloy is interpolated linearly between calculated ones.", "barriers_from_the_first_layer_into_the_second_eV": {"r²SCAN": {"electrons": 0.416, "holes": 0.714}, "HSE06": {"electrons": 0.56, "holes": 0.903}, "dielectric-dependent hybrid": {"electrons": 0.673, "holes": 1.133}, "that hybrid with spin–orbit coupling": {"electrons": 1.284, "holes": 1.093}}, "calculated_alignment": "straddling (type I)", "layers": [{"material": "BiAl₀.₇₅Ga₀.₂₅O₃", "is_an_ordered_model_of_an_alloy": true, "strains_along_the_cell_vectors_in_the_plane_percent": [0.0, 0.0], "principal_strains_in_the_plane_percent": [0.0, 0.0], "strain_along_the_growth_percent": -0.1, "mean_bonds_A": {"Al–O": 1.927, "Ga–O": 1.982}, "mean_B_O_B_angles_degrees": {"in the plane": 157.4, "across the plane": 157.3}, "electronic_permittivity_r2scan": 6.09, "share_of_exact_exchange": 0.164, "orbitals_of_the_edges_r2scan": {"valence": {"O 2s": 0.01, "O 2p": 0.833, "Bi 6s": 0.137, "Bi 6p": 0.011}, "conduction": {"O 2s": 0.127, "O 2p": 0.157, "Bi 6p": 0.71}}, "gap_eV": {"r²SCAN": 2.956, "HSE06": 3.559, "dielectric-dependent hybrid": 3.65, "that hybrid with spin–orbit coupling": 3.081}, "structure_before_relaxing_A": {"symbols": ["O", "O", "O", "O", "O", "O", "O", "O", "O", "O", "O", "O", "Al", "Al", "Al", "Ga", "Bi", "Bi", "Bi", "Bi"], "cell": [[5.383, 0.0, 0.0], [0.0, 5.383, 0.0], [0.0, 0.0, 7.613]], "positions": [[1.211175, 1.480325, -0.190318], [3.902675, 1.211175, 0.190318], [1.480325, 4.171825, -0.190318], [4.171825, 3.902675, 0.190318], [0.26916, 0.0, 1.90325], [2.42234, 2.6915, 1.90325], [1.211175, 1.480325, 3.996818], [3.902675, 1.211175, 3.616182], [1.480325, 4.171825, 3.996818], [4.171825, 3.902675, 3.616182], [-0.26916, 0.0, 5.70975], [2.96066, 2.6915, 5.70975], [0.0, 0.0, 0.0], [2.6915, 2.6915, 0.0], [0.0, 0.0, 3.8065], [2.6915, 2.6915, 3.8065], [2.6915, 0.0, 1.90325], [0.0, 2.6915, 1.90325], [2.6915, 0.0, 5.70975], [0.0, 2.6915, 5.70975]]}, "structure_after_relaxing_A": {"symbols": ["O", "O", "O", "O", "O", "O", "O", "O", "O", "O", "O", "O", "Al", "Al", "Al", "Ga", "Bi", "Bi", "Bi", "Bi"], "cell": [[5.383, 0.0, 0.0], [-0.0, 5.383, 0.0], [0.002246, 0.006356, 7.605752]], "positions": [[1.181428, 1.511081, 7.335439], [3.865717, 1.175871, 0.271784], [1.519529, 4.213485, 7.333967], [4.203818, 3.878275, 0.270313], [0.36779, 0.088517, 1.892891], [2.314015, 2.775816, 1.859146], [1.107661, 1.53016, 4.070622], [3.862975, 1.124187, 3.519473], [1.522271, 4.265169, 4.086279], [4.277584, 3.859197, 3.535129], [5.017455, -0.082161, 5.712861], [3.071231, 2.61354, 5.746605], [0.0, 0.0, 0.0], [2.6915, 2.6915, 0.0], [0.001123, 0.003178, 3.802876], [2.692623, 2.694678, 3.802876], [2.731064, -0.190153, 1.878173], [-0.025822, 2.480209, 1.897393], [2.654181, 0.196509, 5.727579], [0.028067, 2.909148, 5.708358]]}}, {"material": "LaGaO₃", "is_an_ordered_model_of_an_alloy": false, "strains_along_the_cell_vectors_in_the_plane_percent": [-2.29, -2.29], "principal_strains_in_the_plane_percent": [-2.29, -2.29], "strain_along_the_growth_percent": 2.13, "mean_bonds_A": {"Ga–O": 1.96}, "mean_B_O_B_angles_degrees": {"in the plane": 157.4, "across the plane": 168.9}, "electronic_permittivity_r2scan": 4.66, "share_of_exact_exchange": 0.215, "orbitals_of_the_edges_r2scan": {"valence": {"O 2p": 0.942, "Ga 3d": 0.006, "La 5p": 0.018, "La 5d": 0.021, "La 4f": 0.013}, "conduction": {"O 2s": 0.043, "O 2p": 0.05, "La 5d": 0.851, "La 4f": 0.056}}, "gap_eV": {"r²SCAN": 4.086, "HSE06": 5.022, "dielectric-dependent hybrid": 5.456, "that hybrid with spin–orbit coupling": 5.457}, "structure_before_relaxing_A": {"symbols": ["O", "O", "O", "O", "O", "O", "O", "O", "O", "O", "O", "O", "Ga", "Ga", "Ga", "Ga", "La", "La", "La", "La"], "cell": [[5.383, 0.0, 0.0], [0.0, 5.383, 0.0], [0.0, 0.0, 7.898898]], "positions": [[1.211175, 1.480325, -0.197495], [3.902675, 1.211175, 0.197495], [1.480325, 4.171825, -0.197495], [4.171825, 3.902675, 0.197495], [0.269119, 0.0, 1.974724], [2.422381, 2.6915, 1.974724], [1.480325, 1.211175, 4.146944], [4.171825, 1.480325, 3.751954], [1.211175, 3.902675, 4.146944], [3.902675, 4.171825, 3.751954], [-0.269119, 0.0, 5.924173], [2.960619, 2.6915, 5.924173], [0.0, 0.0, 0.0], [2.6915, 2.6915, 0.0], [0.0, 0.0, 3.949449], [2.6915, 2.6915, 3.949449], [2.6915, 0.0, 1.974724], [0.0, 2.6915, 1.974724], [2.6915, 0.0, 5.924173], [0.0, 2.6915, 5.924173]]}, "structure_after_relaxing_A": {"symbols": ["O", "O", "O", "O", "O", "O", "O", "O", "O", "O", "O", "O", "Ga", "Ga", "Ga", "Ga", "La", "La", "La", "La"], "cell": [[5.383, 0.0, 0.0], [0.0, 5.383, 0.0], [0.0, -0.084762, 7.955948]], "positions": [[1.094856, 1.513363, 7.82194], [3.786356, 1.093375, 0.134008], [1.596644, 4.204863, 7.82194], [4.288144, 3.784875, 0.134008], [0.192682, -0.02119, 1.988987], [2.498818, 2.67031, 1.988987], [1.596644, 1.050994, 4.111982], [4.288144, 1.555744, 3.843966], [1.094856, 3.742494, 4.111982], [3.786356, 4.247244, 3.843966], [5.190318, -0.063571, 5.966961], [2.884182, 2.627929, 5.966961], [0.0, -0.0, 0.0], [2.6915, 2.6915, -0.0], [0.0, -0.042381, 3.977974], [2.6915, 2.649119, 3.977974], [2.684044, -0.02119, 1.988987], [0.007456, 2.67031, 1.988987], [2.698956, -0.063571, 5.966961], [-0.007456, 2.627929, 5.966961]]}}], "superlattice": {"thicknesses_A": {"BiAl₀.₇₅Ga₀.₂₅O₃": 20.9, "LaGaO₃": 25.9}, "atoms_held": [1, 3, 6, 8, 11, 14, 17, 20, 23, 26, 29, 31, 34, 36, 39, 42, 45, 48, 51, 53, 56, 59, 63, 66, 70, 73, 76, 79, 82, 85, 89, 92, 95, 98, 102, 105, 108, 111, 115, 118], "structure_before_relaxing_A": {"symbols": ["O", "O", "O", "O", "O", "O", "O", "O", "O", "O", "O", "O", "O", "O", "O", "O", "O", "O", "O", "O", "O", "O", "O", "O", "O", "O", "O", "O", "O", "O", "O", "O", "O", "Al", "Al", "Al", "Al", "Al", "Al", "Al", "Al", "Ga", "Ga", "Ga", "Bi", "Bi", "Bi", "Bi", "Bi", "Bi", "Bi", "Bi", "Bi", "Bi", "Bi", "O", "O", "O", "O", "O", "O", "O", "O", "O", "O", "O", "O", "O", "O", "O", "O", "O", "O", "O", "O", "O", "O", "O", "O", "O", "O", "O", "O", "O", "O", "O", "O", "O", "O", "O", "O", "O", "O", "O", "Ga", "Ga", "Ga", "Ga", "Ga", "Ga", "Ga", "Ga", "Ga", "Ga", "Ga", "Ga", "Ga", "La", "La", "La", "La", "La", "La", "La", "La", "La", "La", "La", "La", "La"], "cell": [[5.383, 0.0, 0.0], [-0.0, 5.383, 0.0], [0.006177, -0.257998, 46.772649]], "positions": [[1.185359, 1.246727, 46.502336], [1.181428, 1.511081, 7.335439], [1.183674, 1.517437, 14.941191], [3.867963, 1.182227, 7.877536], [3.870209, 1.188583, 15.483288], [1.52346, 3.949131, 46.500864], [1.519529, 4.213485, 7.333967], [1.521775, 4.219841, 14.939719], [4.206064, 3.884631, 7.876065], [4.20831, 3.890987, 15.481817], [0.36779, 0.088517, 1.892891], [0.370036, 0.094873, 9.498643], [0.372282, 0.101229, 17.104395], [2.314015, 2.775816, 1.859146], [2.316261, 2.782172, 9.464898], [2.318507, 2.788528, 17.07065], [1.107661, 1.53016, 4.070622], [1.109907, 1.536516, 11.676374], [1.112153, 1.542872, 19.282126], [3.862975, 1.124187, 3.519473], [3.865221, 1.130543, 11.125225], [3.867467, 1.136899, 18.730977], [1.522271, 4.265169, 4.086279], [1.524517, 4.271525, 11.692031], [1.526763, 4.277881, 19.297783], [4.277584, 3.859197, 3.535129], [4.27983, 3.865553, 11.140881], [4.282076, 3.871909, 18.746633], [5.017455, 5.300839, 5.712861], [5.019701, 5.307195, 13.318613], [3.071231, 2.61354, 5.746605], [3.073477, 2.619896, 13.352357], [3.075723, 2.626252, 20.958109], [0.0, -0.0, 0.0], [0.002246, 0.006356, 7.605752], [0.004492, 0.012712, 15.211504], [2.693746, 2.697856, 7.605752], [2.695992, 2.704212, 15.211504], [0.001123, 0.003178, 3.802876], [0.003369, 0.009534, 11.408628], [0.005615, 0.01589, 19.01438], [2.692623, 2.694678, 3.802876], [2.694869, 2.701034, 11.408628], [2.697115, 2.70739, 19.01438], [2.731064, 5.192847, 1.878173], [2.73331, 5.199203, 9.483925], [2.735556, 5.205559, 17.089677], [5.357178, 2.480209, 1.897393], [5.359424, 2.486565, 9.503145], [5.36167, 2.492921, 17.108897], [2.654181, 0.196509, 5.727579], [2.656427, 0.202865, 13.333331], [0.028067, 2.909148, 5.708358], [0.030313, 2.915504, 13.31411], [0.032559, 2.92186, 20.919862], [1.101032, 1.594413, 22.770797], [1.101033, 1.509651, 30.726745], [1.101032, 1.424889, 38.682693], [3.792533, 1.089663, 23.038813], [3.792533, 1.004901, 30.994761], [3.792533, 0.920139, 38.950709], [3.786356, 1.093375, 0.134008], [1.602821, 4.285913, 22.770797], [1.602821, 4.201151, 30.726745], [1.60282, 4.116389, 38.682693], [4.29432, 3.781163, 23.038813], [4.29432, 3.696401, 30.994761], [4.29432, 3.611639, 38.950709], [4.288144, 3.784875, 0.134008], [0.198858, -0.024902, 24.893792], [0.198858, -0.109664, 32.84974], [0.198858, -0.194426, 40.805688], [2.504994, 2.666598, 24.893792], [2.504995, 2.581836, 32.84974], [2.504994, 2.497074, 40.805688], [1.602821, 1.047282, 27.016787], [1.602821, 0.96252, 34.972735], [1.60282, 0.877758, 42.928683], [4.294321, 1.552032, 26.748771], [4.29432, 1.46727, 34.704719], [4.294321, 1.382508, 42.660667], [1.101033, 3.738782, 27.016787], [1.101032, 3.65402, 34.972735], [1.101032, 3.569258, 42.928683], [3.792533, 4.243532, 26.748771], [3.792533, 4.15877, 34.704719], [3.792532, 4.074008, 42.660667], [5.196495, 0.017479, 20.915818], [5.196495, -0.067283, 28.871766], [5.196495, -0.152045, 36.827714], [5.196495, -0.236807, 44.783662], [2.890358, 2.624217, 28.871766], [2.890358, 2.539455, 36.827714], [2.890358, 2.454693, 44.783662], [0.006176, -0.003712, 22.904805], [0.006176, -0.088474, 30.860753], [0.006176, -0.173236, 38.816701], [2.697676, 2.687788, 22.904805], [2.697676, 2.603026, 30.860753], [2.697676, 2.518264, 38.816701], [2.6915, 2.6915, 0.0], [0.006176, -0.046093, 26.882779], [0.006176, -0.130855, 34.838727], [0.006176, -0.215617, 42.794675], [2.697676, 2.645407, 26.882779], [2.697676, 2.560645, 34.838727], [2.697676, 2.475883, 42.794675], [2.690221, -0.024902, 24.893792], [2.69022, -0.109664, 32.84974], [2.690221, -0.194426, 40.805688], [0.013632, 2.666598, 24.893792], [0.013632, 2.581836, 32.84974], [0.013632, 2.497074, 40.805688], [2.705133, 0.017479, 20.915818], [2.705133, -0.067283, 28.871766], [2.705133, -0.152045, 36.827714], [2.705133, -0.236807, 44.783662], [5.38172, 2.624217, 28.871766], [5.38172, 2.539455, 36.827714], [5.38172, 2.454693, 44.783662]]}, "structure_after_relaxing_A": {"symbols": ["O", "O", "O", "O", "O", "O", "O", "O", "O", "O", "O", "O", "O", "O", "O", "O", "O", "O", "O", "O", "O", "O", "O", "O", "O", "O", "O", "O", "O", "O", "O", "O", "O", "Al", "Al", "Al", "Al", "Al", "Al", "Al", "Al", "Ga", "Ga", "Ga", "Bi", "Bi", "Bi", "Bi", "Bi", "Bi", "Bi", "Bi", "Bi", "Bi", "Bi", "O", "O", "O", "O", "O", "O", "O", "O", "O", "O", "O", "O", "O", "O", "O", "O", "O", "O", "O", "O", "O", "O", "O", "O", "O", "O", "O", "O", "O", "O", "O", "O", "O", "O", "O", "O", "O", "O", "O", "Ga", "Ga", "Ga", "Ga", "Ga", "Ga", "Ga", "Ga", "Ga", "Ga", "Ga", "Ga", "Ga", "La", "La", "La", "La", "La", "La", "La", "La", "La", "La", "La", "La", "La"], "cell": [[5.383, 0.0, 0.0], [0.0, 5.383, 0.0], [0.006177, -0.257998, 46.772649]], "positions": [[1.139154, 1.23712, 46.507478], [1.181428, 1.511081, 7.335439], [1.180768, 1.518424, 14.936235], [3.867963, 1.182227, 7.877536], [3.872798, 1.191113, 15.474437], [1.515212, 3.983142, 46.499863], [1.519529, 4.213485, 7.333967], [1.520322, 4.219816, 14.939828], [4.206064, 3.884631, 7.876065], [4.205945, 3.891477, 15.478592], [0.3651, 0.0842, 1.889758], [0.370036, 0.094873, 9.498643], [0.362701, 0.110205, 17.090744], [2.306585, 2.786651, 1.892827], [2.316261, 2.782172, 9.464898], [2.32248, 2.778336, 17.053697], [1.088625, 1.541045, 4.056485], [1.109907, 1.536516, 11.676374], [1.112265, 1.53609, 19.279036], [3.843386, 1.101135, 3.518821], [3.865221, 1.130543, 11.125225], [3.867662, 1.130988, 18.747298], [1.539021, 4.280233, 4.077023], [1.524517, 4.271525, 11.692031], [1.53403, 4.278034, 19.223994], [4.298218, 3.836688, 3.541592], [4.27983, 3.865553, 11.140881], [4.269906, 3.873173, 18.762842], [5.017708, 5.300209, 5.711684], [5.019701, 5.307195, 13.318613], [3.070838, 2.614606, 5.74816], [3.073477, 2.619896, 13.352357], [3.067556, 2.684986, 20.940241], [0.018889, -0.024583, -0.036515], [0.002246, 0.006356, 7.605752], [0.001029, 0.014417, 15.20347], [2.693746, 2.697856, 7.605752], [2.699101, 2.699556, 15.204155], [-0.00922, -0.001088, 3.803686], [0.003369, 0.009534, 11.408628], [0.019651, 0.009018, 18.985816], [2.704865, 2.69026, 3.817724], [2.694869, 2.701034, 11.408628], [2.672373, 2.691042, 18.987486], [2.696279, 5.168553, 1.857868], [2.73331, 5.199203, 9.483925], [2.727748, 5.186707, 17.086956], [5.372064, 2.454981, 1.878226], [5.359424, 2.486565, 9.503145], [5.357708, 2.482847, 17.108511], [2.65509, 0.189948, 5.727404], [2.656427, 0.202865, 13.333331], [0.027828, 2.906304, 5.703688], [0.030313, 2.915504, 13.31411], [-0.043616, 2.927865, 20.945845], [1.119221, 1.595226, 22.676567], [1.101033, 1.509651, 30.726745], [1.102728, 1.42385, 38.674964], [3.809499, 1.129544, 23.139044], [3.792533, 1.004901, 30.994761], [3.797387, 0.92576, 38.95871], [3.871782, 1.114671, 0.173595], [1.591064, 4.295843, 22.765416], [1.602821, 4.201151, 30.726745], [1.600863, 4.1149, 38.673169], [4.274808, 3.82299, 23.112624], [4.29432, 3.696401, 30.994761], [4.288642, 3.616801, 38.957345], [4.258575, 3.862134, 0.163946], [0.243736, 0.011867, 24.902055], [0.198858, -0.109664, 32.84974], [0.220589, -0.198739, 40.805852], [2.451329, 2.6694, 24.903404], [2.504995, 2.581836, 32.84974], [2.48348, 2.496676, 40.804492], [1.591835, 1.062645, 27.058484], [1.602821, 0.96252, 34.972735], [1.574557, 0.90156, 42.950871], [4.276631, 1.541437, 26.742099], [4.29432, 1.46727, 34.704719], [4.2745, 1.359908, 42.626491], [1.113071, 3.755619, 27.040234], [1.101032, 3.65402, 34.972735], [1.127341, 3.594648, 42.954747], [3.81404, 4.226909, 26.733889], [3.792533, 4.15877, 34.704719], [3.812887, 4.053836, 42.629535], [5.095154, -0.100072, 20.904816], [5.183094, -0.067376, 28.875922], [5.196495, -0.152045, 36.827714], [5.138013, -0.252227, 44.815604], [2.90283, 2.633636, 28.876854], [2.890358, 2.539455, 36.827714], [2.949917, 2.437685, 44.774751], [-0.006463, 0.035294, 22.910289], [0.006176, -0.088474, 30.860753], [0.00863, -0.17282, 38.818803], [2.695551, 2.712381, 22.925678], [2.697676, 2.603026, 30.860753], [2.695006, 2.519192, 38.815541], [2.682508, 2.665634, -0.046399], [0.011207, -0.040351, 26.889661], [0.006176, -0.130855, 34.838727], [5.7e-05, -0.216432, 42.806286], [2.69188, 2.647963, 26.892985], [2.697676, 2.560645, 34.838727], [2.702527, 2.474342, 42.787682], [2.693271, -0.022326, 24.922071], [2.69022, -0.109664, 32.84974], [2.690354, -0.192612, 40.803546], [0.005575, 2.668674, 24.902944], [0.013632, 2.581836, 32.84974], [0.011488, 2.499058, 40.803941], [2.643726, 0.150448, 20.959415], [2.707681, -0.068999, 28.881401], [2.705133, -0.152045, 36.827714], [2.6996, -0.237284, 44.767785], [5.382001, 2.624898, 28.87461], [5.38172, 2.539455, 36.827714], [5.392765, 2.457554, 44.773339]]}}, "run_times": ["r²SCAN relaxation of a strained layer in the DFT code, 4 runs (20 atoms): 30 to 130 s each on 16 vCPUs (AMD EPYC, Intel Xeon).", "r²SCAN bands and permittivity of a strained layer in the DFT code, 2 runs (20 atoms): 49 to 54 s each on 16 vCPUs (AMD EPYC).", "r²SCAN, HSE06, dielectric-dependent hybrid and spin–orbit levels of a strained layer in the DFT code, 2 runs (20 atoms): 96 to 116 s each on 16 vCPUs (AMD EPYC).", "r²SCAN relaxation of the superlattice (120 atoms): 177 s on 16 vCPUs (AMD EPYC)."]}